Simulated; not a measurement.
{"formula": "La2Rh2Ga", "space_group": "Cmce", "property": "surface energy and work function", "of": {"face": "(1 1 0)", "termination": "half a plane of Ga, with LaRh at 0.80 Å beneath it as cut"}, "method": {"name": "r²SCAN on a slab", "program": "dft", "known_error": "In our r²SCAN tests, work functions were 0.2 eV too low on average and up to 0.7 (37 faces of 16 crystals), and five elements' mean surface energies within 21% of measurement; compounds' are untested."}, "notes": ["The surface stress is rough: in our test on one face of a metal, it went from 0.8 to 1.9 N/m with the mesh and the thickness.", "The cut leaves half of one plane on each side, and a face that ends in a whole plane can have very different values.", "The cut breaks 14.1 La–Ga (3.38 to 3.56 Å), 14.1 La–Rh (2.92 to 3.28 Å), 11.7 La–La (3.54 to 3.77 Å), 4.7 Rh–Ga (2.55 Å) and 4.7 Rh–Rh (2.98 Å) bonds per nm², for the two new faces together.", "The slab is bare and stoichiometric. A learned potential (PET-OMat) chose its cut and starting positions, from which r²SCAN relaxed it. A reconstruction may have been missed, and no other thickness was tried."], "caution": "The crystal's structure or ground state is in some doubt; see the notes after the results.", "values": {"surface_energy_J_per_m2": 1.05, "work_function_eV": 3.04, "tensile_surface_stress_averaged_over_directions_N_per_m": 1.0, "outer_atoms_move_out_from_slab_middle_A": {"Ga": -0.25}}, "structure": {"cell": {"a": 5.969, "b": 10.304, "c": 7.172}, "sites": [["La", "8f", 0, 0.1603, 0.4107], ["Rh", "8e", 0.25, 0.4004, 0.25], ["Ga", "4a", 0, 0, 0]], "relaxed_in": "r²SCAN", "starting_structure": "a calculated one from the Open Quantum Materials Database", "slab": {"atoms": 60, "thickness_A": 15.5, "surface_cell": {"a": 7.17, "b": 11.91, "gamma": 90.0}}}, "ground_state": {"method": "r²SCAN", "program": "dft", "energy_above_hull_meV_per_atom": 21, "magnetic_order": "none"}, "notes_on_the_results": {"notes": ["Another cut of this face gives 1.06 J/m², as the mean of its two sides.", "The remaining notes are on the crystal's structure and ground state.", "Another structure of this formula, one from Alexandria in space group C2/c, lies 19 meV per atom below the crystal."]}, "run_times": {"this_property": ["The learned potential PET-OMat, screening and relaxations of candidate slabs, 3 runs (at most 112 atoms): from 39 s (1 face) to 6.6 min (13 faces) on 16 vCPUs (AMD EPYC), summing to 8.9 min.", "r²SCAN relaxation in a fixed cell, 6 runs (cell with vacuum): from 2.8 min (30 atoms, 42 k-points, 5 steps) to 1.7 h (60 atoms, 24 k-points, 13 steps) on 16 vCPUs, summing to 3.3 h.", "r²SCAN single point, 11 runs: from 27 s (10 atoms, 10×10×10 k-mesh) to 7.5 min (40 atoms, 60 k-points, cell with vacuum) on 16 vCPUs, summing to 28 min.", "Together these used 63 vCPU-hours.", "These runs were for 6 cuts of its faces together."]}}